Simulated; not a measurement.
{"formula": "CaWO4", "space_group": "I4_1/a", "property": "doping limits", "method": {"name": "r²SCAN supercells of the charged native defects, at one k-point, corrected for their size, and set against HSE06's band edges", "program": "VASP 6.6.1, with our DFT code for the band edges and the permittivity, and pydefect 0.10.1 for the correction", "known_error": "Where two crystals' limits differed by 0.75 eV or more, the one with the lower value had reached the higher measured carrier density in 26 of 26 p-type pairs, mostly against three oxides, and 36 of 47 n-type ones, and in wide gaps the limits can be too hopeful by 0.7 eV or more."}, "notes": ["The limits are from vacancies of Ca, W and O; the vacancy of a whole WO₄ ion; interstitial Ca, W and O; the antisites O on Ca, O on W, Ca on O, W on O, W on Ca and Ca on W. Net charges are in brackets, with any spin. With its electrons paired, each is taken at its usual charges, or, if it has none, at growing charges of both signs, up to one that is too great for it, and beyond 4 only as far as its ions' full charges lead. Unpaired electrons are tried where one of those states has a level for them. A listed state needn't be the defect's stable one anywhere in the gap, and at a high charge may include carriers that the host traps beside it. No molecular ion was calculated as an interstitial. The supercell has 60 atoms, and its images lie 10.0 Å apart. There, at one mean-value k-point, away from Γ, VASP relaxed 82 defect structures with PBEsol, and then, with r²SCAN, each defect's best at each charge that it held. A relaxation stops, often at its first step in the second functional, once it is predicted to gain under 4 meV more in the first or 8 meV in the second, and that gain is counted. One that runs out of steps may have up to 50 meV left. The size correction (after Kumagai and Oba) uses a static permittivity of 9.3 to 10.9 by axis.", "A limit is the Fermi level at which the first of these native defects costs nothing, and says nothing of whether a dopant dissolves or is shallow.", "The remaining notes are on the crystal's structure and ground state.", "In a wide-gap oxide of Ti, V, Nb, Ta, Mo or W, the gap in r²SCAN is typically 0 to 15% below the measured edge of absorption, by our tests."], "caution": "Some of these results are doubtful; see the notes after them.", "structure": {"origin_choice": 2, "cell": {"a": 5.243, "c": 11.342}, "sites": [["Ca", "4a", 0, 0.25, 0.125], ["W", "4b", 0, 0.25, 0.625], ["O", "16f", 0.1533, 0.0086, 0.711]], "relaxed_in": "r²SCAN", "starting_structure": "a measured one from the Crystallography Open Database"}, "values": {"host_band_gap_eV": 5.69, "p_type_limit_above_valence_band_eV": 1.36, "n_type_limit_below_conduction_band_eV": 0.56, "growth_for_these_limits": "the best for each doping", "are_only_lower_bounds": true}, "ground_state": {"method": "r²SCAN", "program": "our DFT code", "energy_above_hull_meV_per_atom": 0, "magnetic_order": "none"}, "notes_on_the_results": {"notes": ["Aligned by the mean electrostatic potential, HSE06's valence-band top lies 0.70 eV below r²SCAN's, and its conduction-band bottom 0.45 eV above r²SCAN's, whose gap is 4.53 eV with the supercell's settings. These values leave out spin–orbit coupling, which narrows the ground state's gap by 0.04 eV. HSE06 can make a gap this wide too narrow, and both limits too hopeful. In our tests the limits were up to 0.7 eV too hopeful in main-group oxides and nitrides, and the gaps fell shortest in salts, while those of titanates and a tantalate were about right. The chemical potentials are bounded by the crystal's competing phases, calculated in our DFT code with r²SCAN at 0 K, and by O₂ at 1000 K and 1 bar, with free energies from CODATA and the NIST-JANAF tables. Any lower form of its own formula is ignored.", "p-type limit: 1.36 eV, counted from the valence-band top into the gap. With the Fermi level there, the WO₄ vacancy (2+) costs nothing. This is in the growth that favours p-type doping most, with chemical potentials, counted from the elements at 0 K, of −6.90 eV for Ca, −5.95 eV for W and −1.10 eV for O, in equilibrium with O₂ gas at 1000 K and 1 bar and solid WO₃ from the Materials Project.", "In that growth, with the Fermi level at the valence-band top, the formation energies, in the order in which the donors would pin it, are −2.72 eV for the WO₄ vacancy (2+), −4.53 eV for W on Ca (4+), −2.89 eV for W on Ca (3+, spin 1/2), −1.44 eV for the O vacancy (2+), −3.38 eV for interstitial W (6+), −2.10 eV for interstitial W (5+, spin 1/2), −0.68 eV for Ca on O (4+), 0.37 eV for interstitial Ca (2+), 1.37 eV for W on O (5+, spin 1/2), 1.53 eV for Ca on O (3+, spin 1/2), 2.58 eV for W on O (4+), 1.01 eV for the O vacancy (+, spin 1/2), 5.22 eV for O on W (4+, spin 1), 4.56 eV for W on O (3+, spin 1/2), 5.60 eV for O on W (3+, spin 3/2), 4.50 eV for Ca on O (2+), 6.23 eV for O on Ca (2+), 6.33 eV for O on W (2+), 7.13 eV for W on O (2+), 4.26 eV for interstitial Ca (+, spin 1/2), 4.90 eV for O on Ca (+, spin 1/2), 7.31 eV for O on W (+, spin 1/2), 8.68 eV for Ca on O (+, spin 1/2) and 10.53 eV for W on O (+, spin 1/2). Where a defect costs more at a greater charge, by these energies it never takes that charge with the Fermi level in the gap. For W on O (6+) and W on O (8+) there is only a rough estimate from PBEsol, by which each would pin the Fermi level later. Around the WO₄ vacancy (2+), its 8 nearest Ca (at first 3.71 to 3.86 Å away) move about 0.1 Å outwards, and its 4 nearest W (at first 3.86 Å away) move about 0.05 Å inwards, counted from where the ion's middle was.", "n-type limit: 0.56 eV, counted from the conduction-band bottom into the gap. With the Fermi level there, the Ca vacancy (2−) and Ca on W (4−) cost nothing. This is in the growth that favours n-type doping most, with chemical potentials, counted from the elements at 0 K, of −3.90 eV for Ca, 0.00 eV for W and −3.34 eV for O, in equilibrium with elemental W.", "In that growth, with the Fermi level at the conduction-band bottom, the formation energies, in the order in which the acceptors would pin it, are −1.12 eV for the Ca vacancy (2−), −2.24 eV for Ca on W (4−), −0.46 eV for interstitial O (2−), −0.77 eV for O on Ca (4−), −1.13 eV for the W vacancy (6−), 1.63 eV for the W vacancy (5−, spin 1/2), 1.10 eV for Ca on W (3−, spin 1/2), 3.28 eV for O on W (6−), 1.73 eV for O on Ca (3−, spin 1/2), 4.88 eV for O on W (5−, spin 1/2), 6.57 eV for O on W (4−), 5.88 eV for Ca on O (3−, spin 1/2), 2.20 eV for interstitial O (−, spin 1/2), 4.71 eV for W on O (2−), 4.89 eV for O on Ca (2−), 8.16 eV for O on W (3−, spin 1/2), 6.18 eV for Ca on O (2−, spin 1), 5.08 eV for W on O (−, spin 1/2), 11.35 eV for O on W (2−), 6.81 eV for Ca on O (−, spin 3/2), 7.60 eV for O on Ca (−, spin 1/2) and 14.15 eV for O on W (−, spin 1/2). For O on W (8−) and W on O (4−) there is only a rough estimate from PBEsol, by which each would pin the Fermi level later. Around the Ca vacancy (2−), its 8 nearest O (at first 2.44 to 2.47 Å away) move about 0.15 Å outwards.", "O on Ca (4+), O on Ca (3+) and O on W (5+) are left out, since each doesn't hold that charge here, and takes electrons from the valence band or from distant atoms. The W vacancy (7−), O on W (7−) and Ca on O (4−) are left out, since each doesn't hold that charge here, and gives electrons to the conduction band or to distant atoms. Whether a defect holds a charge was tested only in PBEsol or r²SCAN, so a state that is left out might be held with the Fermi level between r²SCAN's band edge and HSE06's. One of the runs for O on W (2+) gave no usable energy, so a cheaper form may have been missed. A hole or an electron in a wide orbital that is made of a band's own states is taken to move with that band's edge from r²SCAN to HSE06. The formation energies above include that change, which is 1.41 eV for O on Ca (2+).", "A self-trapped electron in the perfect crystal, which isn't counted here, costs nothing with the Fermi level 0.82 eV below the conduction-band bottom, so by this method it pins the Fermi level there first.", "The remaining notes are on the crystal's structure and ground state.", "An estimate puts this formula's other structure higher. It rests on a stored DFT result in our DFT code's r²SCAN+rVV10, shifted by a fit to the scale of our DFT code's r²SCAN. Only the shift depends on a structure that a learned potential relaxed."]}, "run_times": {"this_property": ["Our DFT code, r²SCAN single point (12 atoms, 75 k-points): 6 s on 4 vCPUs (AMD EPYC).", "Our DFT code, HSE06 single point with band energies (12 atoms, 32 k-points, bands at 1 k-point): 16 s on 16 vCPUs (AMD EPYC).", "Our DFT code, r²SCAN single point with band energies (12 atoms, 128 k-points, bands at 4 k-points): 9 s on 4 vCPUs (AMD EPYC).", "Our DFT code, r²SCAN DFPT Γ-point phonons, permittivity and Born charges with their ground state (12 atoms, 75 k-points, further k-points of its own for the field's response): 15 s on 16 vCPUs (AMD EPYC).", "pydefect, finite-size charge corrections, 133 runs: 1 to 4 s each on 4 vCPUs, summing to 4.8 min.", "Its runs, timed or not, include those on the perfect crystal, and any on an element, but not those behind its hull of competing phases."]}}